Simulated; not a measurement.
{"formula": "Fr4AmO4", "space_group": "C2/m", "property": "electric field gradients and quadrupole couplings", "method": {"name": "r²SCAN+rVV10", "program": "dft", "known_error": "In our tests on 74 crystals, none a known magnet or with a U, 83 quadrupole couplings lay typically 10% from the measured ones, but small ones can be far off, and in four salts with nearly degenerate d orbitals Fe's Mössbauer splittings were mostly 1.6 to 3 times too large."}, "notes": ["The gradients are for atoms at rest. Vzz is the tensor's principal value of largest size. A coupling is the size of eQVzz/h, for the isotope's tabulated quadrupole moment Q (Stone, IAEA, INDC(NDS)-0833, 2021). A site's number counts its element's sites in the structure's order.", "Spin–orbit coupling is left out, which can move the gradients at and beside Am. In our tests it moved some heavy elements' by next to nothing, and Bi's in Bi₂Se₃ by over half.", "We haven't compared a gradient at Fr1 and Fr2 with measurement, so the known error doesn't cover it.", "The gradients are those of the magnetic state, whose order, uneven filling of the orbitals or slight distortion can give a site a gradient or an asymmetry that the structure's symmetry forbids. Where it makes a site's atoms differ, the largest is given. An NQR line leaves out the hyperfine field of that order, which would split it.", "The remaining notes are on the crystal's structure and ground state.", "Nearly all the compounds of Am and Fr from which the hull is built are copies of like elements' compounds, so a missing competing phase is likelier than usual.", "A partly filled 5f shell has several states in r²SCAN, and a calculation can end in one that is up to 0.1 eV per atom above the lowest, with another gap and another ranking of the magnetic orders. In our tests against measurement, r²SCAN bound trivalent americium too weakly, by about 0.8 eV for each Am atom, and tetravalent by 0.4. So it can make americium divalent where it really isn't.", "The ground state's moments on americium are the spins alone, without the orbital moments that spin–orbit coupling brings. In trivalent americium, the usual kind, the orbital moment cancels the spin, so americium may really have no moment.", "r²SCAN puts the filled 5f levels of americium too high and the empty ones too low, so the real gap may be much wider than r²SCAN's, as it was by 1.5 to 2 eV in our tests of three dioxides.", "r²SCAN+rVV10 can choose the wrong magnetic order, or give one to a crystal that really has none."], "caution": "The crystal's structure or ground state is in some doubt; see the notes after the results.", "structure": {"cell": {"a": 13.921, "b": 3.796, "c": 10.24, "beta": 121.19}, "sites": [["Fr", "4i", 0.2079, 0, 0.8062], ["Fr", "4i", 0.4051, 0, 0.6187], ["Am", "2a", 0, 0, 0], ["O", "4i", 0.1452, 0, 0.2272], ["O", "4i", 0.4304, 0, 0.0634]], "relaxed_in": "r²SCAN+rVV10", "starting_structure": "a guess, made by putting other elements into another crystal's structure, with its cell estimated from like compounds, by learned potentials and a fit to DFT's volumes"}, "values": {"sites": {"Fr1": {"Vzz_1e21_V_per_m2": -35.0, "asymmetry": 0.76}, "Fr2": {"Vzz_1e21_V_per_m2": -18.8, "asymmetry": 0.63}, "Am": {"Vzz_1e21_V_per_m2": null}, "O1": {"Vzz_1e21_V_per_m2": 3.21, "asymmetry": 0.72, "Vzz_axis": "towards a neighbouring Am", "isotope": "17O", "quadrupole_coupling_size_MHz": 1.98, "highest_NQR_line_MHz": 0.55}, "O2": {"Vzz_1e21_V_per_m2": -2.38, "asymmetry": 0.01, "Vzz_axis": "at 89° to its shortest bond (to Am)", "isotope": "17O", "quadrupole_coupling_size_MHz": 1.47, "highest_NQR_line_MHz": 0.441}}}, "ground_state": {"method": "r²SCAN+rVV10", "program": "dft", "energy_above_hull_meV_per_atom": 0, "magnetic_order": "ferromagnetic", "kind_of_order_is_decided_in_this_method": false}, "notes_on_the_results": {"notes": ["In 10²¹ V/m², Vzz comes out as +61.5 (asymmetry 0.04) at Am. That isn't given as a value, since the f shell may be partly filled, and this calculation can't be relied on for which of its orbitals are filled.", "By Löwdin's projections, O1's p orbital along the axis of Vzz holds 1.65 electrons, and the two across it 1.74 each on average; O2's p orbital along the axis of Vzz holds 1.74 electrons, and the two across it 1.66 each on average. These counts move charge from anions to cations, so they compare only between sites with like neighbours, and to about 0.03 electron. In our tests an imbalance of under 0.2 electron followed the gradient poorly.", "The remaining notes are on the crystal's structure and ground state.", "The magnetic order is undecided, since the lowest states are too close to rank with confidence."]}, "run_times": {"this_property": ["r²SCAN+rVV10 single point with electric field gradients (9 atoms, 240 k-points, spin-polarised): 70 s on 16 vCPUs (Intel Xeon).", "r²SCAN+rVV10 single point (9 atoms, 240 k-points, spin-polarised): 73 s on 16 vCPUs (Intel Xeon).", "Together these used 38 vCPU-minutes."]}}